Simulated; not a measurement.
{"step": "BHF2* → BF2* + H*", "face": "Ir(100)", "about": "Part of a network of reactions for the thermal atomic layer deposition of Ir on itself. The slab was cut from the crystal at rev-vdW-DF2's lattice (a = 3.859 Å), and is 7.7 Å thick, with its lowest 60% of atoms held. In rev-vdW-DF2 its surface energy is 22% above that of the lowest face that was tried, (111). In rev-vdW-DF2's tests of this slab with Cl, CO and an adatom, a finer k-mesh than the energies' moved an energy of adsorption by up to 0.009 eV (0.5%), a wider cell (where the site was the same) by 0.02 eV (0.9%), and more held layers by 0.06 eV (3.3%), where the percentages are of those energies' mean size. This face is as it was cut. A real clean Ir(100) takes on a denser, nearly hexagonal top layer, which many adsorbates undo, and which wasn't calculated.", "method": "Plane-wave PAW DFT in our DFT code. rev-vdW-DF2 made the structures and vibrations, from starts that learned potentials proposed, and r²SCAN+rVV10, optB88-vdW and RPBE are single points on those structures. optB88-vdW is close kin to rev-vdW-DF2, so their agreement shows little, and RPBE has no dispersion, so it binds large fragments too weakly. A star marks what is adsorbed. Each fragment is alone in its cell on a clean face, where a film that grows is crowded and rough. Energies are electronic, with no zero-point energy unless they say so. The slab is Ir80, with its lowest 48 atoms held, in a cell of 1.19 nm² by 25 Å, with a dipole correction. Its k-mesh is 2×2 shifted for structures and 3×3 shifted for energies, which are extrapolated from a Gaussian smearing of 0.2 eV. Each energy had a search for lower electronic states. rev-vdW-DF2's also tested for a magnet, and the other methods have spin only where it found one. Wavenumbers are with the slab held still, so by the reduced mass the stretch of a bond to one of its atoms is too low, by up to about half where that atom is much the lighter. Reactants and products are each at their lowest found, and apart, from runs that aren't among those timed here. Free molecules and solids were relaxed in rev-vdW-DF2 too, in cells and meshes of their own, and each method has one cutoff for them and the slab. Atoms count as bonded within 1.22 times the sum of their covalent radii plus 0.1 Å, and hollows of different stacking aren't told apart.", "search": "The learned potential PET-MAD began 18 scans and 40 guesses with the bonds half made, and refined the lowest, which it also tried at 24 other places. Another learned potential climbed from 32 copies of the lowest tops. DFT tried 2 of the lowest paths, and a lower one may exist. Moves between sites and conformers are taken to be faster than the step. One calculator jumped between all these structures, which is the likely cause of any warning on its trajectory's energy.", "known_errors": ["Against 15 barriers of small molecules on Ru, Rh, Ir and NiAl, derived from measurements (three are those of functionals that match molecular beams, one of them RPBE), the mean absolute error was 0.41 eV (46% of the mean size) in rev-vdW-DF2, 0.50 (55%) in r²SCAN+rVV10, 0.35 (39%) in optB88-vdW and 0.16 (18%) in RPBE. On average rev-vdW-DF2 put the 7 from the gas 0.56 eV (77%) too low, the 5 splittings on the surface 0.29 eV (31%) too low and the 3 recombinations 0.28 eV (22%) too high. In rev-vdW-DF2, 29 differences between them of over 0.2 eV (0.87 on average) were 58% off, and 86% had the right sign. So rev-vdW-DF2 missed our pass mark (0.2 eV and 25%, with differences under 50% off and 85% right in sign). RPBE met it. Trends between faces are barely tested. No measured case had a halogen, a precursor or a large ligand, or was on Mo or a silicide.", "A random 162 steps were searched again on PET-MAD alone, about three times as hard and from another seed. In rev-vdW-DF2 its top was over 0.1 eV lower (about 14% of a typical barrier) in 24, and that much higher in 11. Only 10 of the lower ones were converged saddles that lead to the products, and those were at most 0.5 eV lower.", "As a test of the program alone, VASP made r²SCAN+rVV10 single points on the same structures for 1099 steps of smaller fragments without spin. Its barriers differed from our DFT code's by a mean 0.004 eV (0.6% of their mean size), and by at most 0.03."], "outcome": "On the lowest proposed path DFT found no saddle, and its start relaxed straight to the products. The top is no stationary point: DFT relaxed it with its reacting coordinates held where PET-MAD's path was highest, and with springs on any other bond within the adsorbate that was about to part. Its distances from the slab were held too, as a first relaxation slid away from that point or was otherwise unsound.", "top_above_the_free_molecule_eV": {"rev-vdW-DF2": -0.11, "r²SCAN+rVV10": -0.12, "optB88-vdW": -0.18, "RPBE": -0.01, "range": "0.17 eV, 162% of their mean size (0.07 eV without RPBE)", "signs": "too near zero to tell"}, "rates": {"about": "By transition-state theory, at kT/h over the highest in free energy of the top and the two sides, with no tunnelling, diffusion or count of equivalent paths. Where two fragments meet, a constant is per site, and is to be multiplied by both coverages. The adsorbate's atoms vibrate harmonically on a rigid slab, with imaginary modes and those under 50 cm⁻¹ raised to that, which understates the entropy of what is loosely bound.", "°C": [200, 300, 400], "backward": {"rev-vdW-DF2_zero_point_change_to_the_top_eV": 0.07, "rev-vdW-DF2_prefactor_over_the_top_at_300_°C_per_s": "8.1e+13", "log10_rate_constant_per_s": {"rev-vdW-DF2": [-2.5, 0.4, 2.4], "r²SCAN+rVV10": [-6.1, -2.6, -0.1], "optB88-vdW": [-1.2, 1.5, 3.3], "RPBE": [2.2, 4.3, 5.7], "range": [8.3, 6.9, 5.8], "range_without_RPBE": [4.9, 4.1, 3.4]}}}, "in_rev-vdW-DF2": {"apart": {"BF2*": "B to 1 Ir", "H*": "H to 2 Ir"}, "along_the_path": {"top": {"eV_against_the_top_on_the_structures_mesh": 0.0, "parting_B2–H3_Å": 1.19, "bonded": "no bond to the slab"}, "after": {"eV_against_the_top_on_the_structures_mesh": -1.46, "parting_B2–H3_Å": 2.71, "bonded": "B to 2 Ir; H to 2 Ir"}}, "at_the_top": {"bonds_to_the_slab_Å": "none, and the nearest contact is 3.80 Å", "own_bonds_Å": {"F1–B2": 1.32, "B2–H3": 1.19, "B2–F4": 1.32}, "bader_charge_e": -0.02, "bader_charges_e": {"F1": -0.84, "B2": 2.21, "H3": -0.57, "F4": -0.82}, "work_function_eV": {"clean": 5.81, "with_it": 5.64}, "largest_move_of_a_slab_atom_Å": 0.01, "wavenumbers_cm-1": "86i 33i 15i 12 16 41 521 874 1043 1135 1359 2663", "structure_Å": "F1 0.00 0.00 3.32; B2 0.89 0.13 4.29; H3 0.94 1.11 4.96; F4 1.73 -0.88 4.50"}}, "notes": ["BHF2* has no energy, as it relaxed to BF2* + H*.", "No barrier was sought between the gas and its adsorbed state."], "run_times": ["a search for a fragment's poses with the learned potential PET-MAD (84 atoms): 891 s on 16 vCPUs (Intel Xeon).", "a search for a step's saddles with the learned potential PET-MAD (84 atoms): 2,002 s on 16 vCPUs (Intel Xeon).", "rev-vdW-DF2 search for a saddle and its ends in our DFT code, with the learned potential PET-MAD choosing the steps, 2 runs (84 atoms): 1,776 to 2,024 s each on 16 vCPUs (AMD EPYC, Intel Xeon).", "rev-vdW-DF2 relaxation of a slab in our DFT code (80 atoms): 58 s on 16 vCPUs (Intel Xeon).", "rev-vdW-DF2 single point on a slab in our DFT code, with a search for lower electronic states, 3 runs (80 to 84 atoms): 29 to 859 s each on 16 vCPUs (AMD EPYC, Intel Xeon).", "r²SCAN+rVV10 single point on a slab in our DFT code, with a search for lower electronic states, 2 runs (80 to 84 atoms): 193 to 709 s each on 16 vCPUs (AMD EPYC, Intel Xeon).", "optB88-vdW single point on a slab in our DFT code, with a search for lower electronic states, 2 runs (80 to 84 atoms): 49 to 153 s each on 16 vCPUs (AMD EPYC, Intel Xeon).", "RPBE single point on a slab in our DFT code, with a search for lower electronic states, 2 runs (80 to 84 atoms): 56 to 71 s each on 16 vCPUs (AMD EPYC, Intel Xeon).", "searches for saddles and their ends with a learned potential, and not DFT (84 atoms): 29 s on one shared H100.", "rev-vdW-DF2 relaxation of a held top in our DFT code, with the learned potential PET-MAD choosing the steps (84 atoms): 84 s on 16 vCPUs (AMD EPYC).", "rev-vdW-DF2 force constants of an adsorbate by finite differences in our DFT code (84 atoms): 615 s on 16 vCPUs (Intel Xeon)."]}